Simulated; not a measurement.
{"formula": "NaGe3P3", "space_group": "Pmc2_1", "property": "relaxed structure and ground state", "method": {"name": "BLYP", "program": "dft", "in_general": "The crystal is relaxed with density functional theory in a plane-wave PAW code, using BLYP, a GGA functional, with spin. DFT starts from a learned potential's guess (PET-MAD or PET-OMat) where that lies near the starting structure, and from the starting structure too where the guess goes far. A few collinear magnetic orders are tried wherever a moment survives, and the relaxation keeps the starting symmetry unless such an order lowers it. All this is at 0 K, for perfectly ordered crystals, without zero-point energy, spin–orbit coupling, a Hubbard U or long-range dispersion forces."}, "values": {"volume_Å3_per_atom": 25.26, "density_g_per_cm3": 3.13, "formation_energy_eV_per_atom": -0.214, "band_gap_eV": 1.17, "least_direct_gap_eV": 1.49, "magnetic_order": "none"}, "structure": {"cell": {"a": 3.739, "b": 8.58, "c": 11.026}, "sites": [["Na", "2a", 0, 0.1326, 0], ["Ge", "2a", 0, 0.1993, 0.2817], ["Ge", "2a", 0, 0.5008, 0.8365], ["Ge", "2b", 0.5, 0.3254, 0.5701], ["P", "2a", 0, 0.2789, 0.701], ["P", "2b", 0.5, 0.1283, 0.417], ["P", "2b", 0.5, 0.4284, 0.9674]], "relaxed_in": "BLYP", "starting_structure": "a measured one from the Crystallography Open Database", "before_relaxation": {"space_group": "Pmc2_1", "cell": {"a": 3.628, "b": 8.407, "c": 10.332}, "sites": [["Na", "2a", 0, 0.13, 0], ["Ge", "2a", 0, 0.2058, 0.277], ["Ge", "2a", 0, 0.4969, 0.8549], ["Ge", "2b", 0.5, 0.3148, 0.588], ["P", "2a", 0, 0.2654, 0.7242], ["P", "2b", 0.5, 0.1288, 0.423], ["P", "2b", 0.5, 0.4323, 0.9948]]}}, "measured": ["Measured at 93 K: a = 3.628 Å, b = 8.407 Å and c = 10.332 Å (Feng et al., Dalton Transactions, 2011; COD 7017702). The relaxed volume is 12.2% larger. In the measured cell, the relaxed fractional coordinates put every atom within 0.19 Å of its measured place. One Ge atom's nearest Na in the measured crystal lies at 2.93 Å, and in the relaxed one those two lie 3.16 Å apart. Either the calculation or the measurement may be at fault, since published coordinates are often much less sure than the cell."], "notes_on_the_results": {"notes": ["Relaxed NaGe₃P₃: space group Pmc2_1, 14 atoms in the primitive cell, 25.26 Å³ per atom, 3.13 g/cm³", "Neighbours: Na has 5 P (2 at 3.06, 2 at 3.17 and 1 at 3.53 Å) and 1 Ge at 3.16 Å [1 more P at 4.17 Å]. Ge1 has 2 P at 2.47 Å, 1 Ge at 2.64 Å and 1 Na at 3.16 Å. Ge2 has 3 P (1 at 2.42 and 2 at 2.44 Å) and 1 Ge at 2.64 Å [GeP₃, with angles of 99 and 100°]. Ge3 has 4 P (1 at 2.39 and 3 at 2.40 Å) [GeP₄ tetrahedron, angles 103 to 116°]. P1 has 3 Ge (2 at 2.40 and 1 at 2.42 Å) and 1 Na at 3.53 Å. P2 and P3 have 3 Ge at 2.39 to 2.47 Å and 2 Na at 3.06 to 3.17 Å. The shortest Na–Na distance is 3.74 Å.", "Formation energy: −0.214 eV per atom, from bcc Na (space group Im-3m), Ge (space group Fd-3m) and black P (space group Cmce; measured enthalpies usually start from red P or else from white P, which lies higher).", "Magnetism: no moments survive from a start with parallel spins.", "Band gap (BLYP): 1.17 eV, indirect, from a point near k = (0.02, 0.04, 0.43) to the zone-boundary point k = (0.5, 0, 0). The least direct gap is 1.49 eV, at a point near k = (0, 0.08, 0.35). Here k is in the reciprocal axes of the conventional cell."]}, "run_times": {"this_calculation": ["BLYP single point, 2 runs (14 atoms): 37 s (32 k-points, spin-polarised) and 47 s (120 k-points) on 4 vCPUs (Intel Xeon).", "BLYP relaxation (14 atoms, 32 k-points, 10 steps): 88 s on 4 vCPUs (Intel Xeon).", "BLYP single point with band energies, 3 runs (14 atoms, 24 k-points): from 26 s (bands at 27 k-points) to 72 s (bands at 56 k-points) on 4 vCPUs (Intel Xeon), summing to 2.1 min.", "Together these used 20 vCPU-minutes."]}}